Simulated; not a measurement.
{"series": "Gases in amorphous Y₂Si₂O₇", "what_changes": "the gas", "about": "These values are gathered from the members' own records, and the series may have further members that aren't given here. A pair of members is compared in the methods that have both. The methods disagree on it if two put it in opposite orders, each by more than any stated margin, and it's otherwise too close to tell if one is within that margin. Signs are counted likewise. A percentage is null where the mean size is within the margin. Agreement between methods doesn't show that they're right.", "quantities": [{"quantity": "the energy of solution at the lowest site, above the free gas, in eV", "methods_and_checks": ["Plane-wave PAW DFT in VASP 6.6.1, at Γ, as medians over up to five periodic amorphous cells of about 100 to 150 atoms, each with one whole, neutral molecule or atom of the gas. The cells were quenched by a learned potential, or built by bond switching with an assumed chemistry, and then relaxed by DFT. A learned potential proposed the sites and paths, with N₂ standing in for O₂ and NO, and r²SCAN+rVV10 converged those that decide. The other methods are single points at its structures, and r²SCAN alone lacks long-range dispersion. There is no zero-point or thermal term. Only the whole gas is followed. One that reacts with a film may be held more tightly, or pass through in another form, which these values leave out. r²SCAN+rVV10's medians, with zero-point energy, were compared with measurements by marks that were set beforehand. For He, Ne, H₂, O₂, Ar and N₂ in plain, melt-quenched amorphous SiO₂ they're 0.07 eV from silica glass's heats of solution on average, and five bind too strongly. That passes the mark of 0.1 eV, but is 64% of their mean size, so it shows little more than that they're small. SiO₂ of ordinary density that was built by bond switching does the same. No other member was checked."], "members": [{"member": "He", "note": "In 5 of 5 cells, r²SCAN+rVV10 gives 0.02, 0.04, 0.03, 0.04 and 0.05.", "r²SCAN+rVV10": 0.04, "rev-vdW-DF2": 0.07, "PBE0-D3(BJ)": 0.04, "r²SCAN": 0.1}, {"member": "Ne", "note": "In 5 of 5 cells, r²SCAN+rVV10 gives -0.07, 0.00, 0.00, -0.03 and -0.01.", "r²SCAN+rVV10": -0.01, "rev-vdW-DF2": 0.13, "PBE0-D3(BJ)": 0.12, "r²SCAN": 0.11}, {"member": "Ar", "note": "In 5 of 5 cells, r²SCAN+rVV10 gives 0.28, 0.57, 0.70, 0.45 and 0.43.", "r²SCAN+rVV10": 0.45, "rev-vdW-DF2": 0.58, "PBE0-D3(BJ)": 0.52, "r²SCAN": 0.75}, {"member": "Kr", "note": "In 5 of 5 cells, r²SCAN+rVV10 gives 0.57, 0.86, 1.06, 0.83 and 0.74.", "r²SCAN+rVV10": 0.83, "rev-vdW-DF2": 0.91, "PBE0-D3(BJ)": 0.85, "r²SCAN": 1.21}, {"member": "H₂", "note": "In 5 of 5 cells, r²SCAN+rVV10 gives -0.09, -0.08, -0.22, -0.10 and -0.12.", "r²SCAN+rVV10": -0.1, "rev-vdW-DF2": -0.05, "PBE0-D3(BJ)": -0.14, "r²SCAN": 0.03}, {"member": "H₂O", "note": "In 5 of 5 cells, r²SCAN+rVV10 gives -0.94, -1.11, -1.74, -1.24 and -1.42. Doubts: the gas sometimes reacted with the film in the learned potential.", "r²SCAN+rVV10": -1.24, "rev-vdW-DF2": -1.06, "PBE0-D3(BJ)": -1.12, "r²SCAN": -0.98}, {"member": "N₂", "note": "In 5 of 5 cells, r²SCAN+rVV10 gives 0.21, 0.48, 0.49, 0.27 and 0.25.", "r²SCAN+rVV10": 0.27, "rev-vdW-DF2": 0.38, "PBE0-D3(BJ)": 0.39, "r²SCAN": 0.61}, {"member": "O₂", "note": "In 5 of 5 cells, r²SCAN+rVV10 gives 0.00, 0.21, 0.19, 0.13 and -0.03.", "r²SCAN+rVV10": 0.13, "rev-vdW-DF2": 0.25, "PBE0-D3(BJ)": 0.43, "r²SCAN": 0.45}], "agreement": {"margin": 0.05, "all methods but r²SCAN": {"on_each_member's_sign": {"agree": 5, "disagree": 0, "too_close_to_tell": 3}, "on_each_pair's_order": {"agree": 26, "disagree": 0, "too_close_to_tell": 2}}, "all methods": {"on_each_member's_sign": {"agree": 5, "disagree": 0, "too_close_to_tell": 3}, "on_each_pair's_order": {"agree": 26, "disagree": 0, "too_close_to_tell": 2}}, "rev-vdW-DF2 against r²SCAN+rVV10": {"on_each_member's_sign": {"agree": 5, "disagree": 0, "too_close_to_tell": 3}, "on_each_pair's_order": {"agree": 27, "disagree": 0, "too_close_to_tell": 1}, "mean_difference": 0.105, "mean_absolute_difference_as_percent_of_the_mean_size": 27.4, "mean_absolute_difference_in_changes_between_members_as_percent_of_their_mean_size": 9.1}, "PBE0-D3(BJ) against r²SCAN+rVV10": {"on_each_member's_sign": {"agree": 6, "disagree": 0, "too_close_to_tell": 2}, "on_each_pair's_order": {"agree": 26, "disagree": 0, "too_close_to_tell": 2}, "mean_difference": 0.09, "mean_absolute_difference_as_percent_of_the_mean_size": 26.1, "mean_absolute_difference_in_changes_between_members_as_percent_of_their_mean_size": 18.6}, "r²SCAN against r²SCAN+rVV10": {"on_each_member's_sign": {"agree": 5, "disagree": 0, "too_close_to_tell": 3}, "on_each_pair's_order": {"agree": 27, "disagree": 0, "too_close_to_tell": 1}, "mean_difference": 0.239, "mean_absolute_difference_as_percent_of_the_mean_size": 62.2, "mean_absolute_difference_in_changes_between_members_as_percent_of_their_mean_size": 21.7}}}, {"quantity": "the barrier to permeation, which is the highest energy on the lowest endless path minus the free gas's, in eV", "methods_and_checks": ["Plane-wave PAW DFT in VASP 6.6.1, at Γ, as medians over up to five periodic amorphous cells of about 100 to 150 atoms, each with one whole, neutral molecule or atom of the gas. The cells were quenched by a learned potential, or built by bond switching with an assumed chemistry, and then relaxed by DFT. A learned potential proposed the sites and paths, with N₂ standing in for O₂ and NO, and r²SCAN+rVV10 converged those that decide. The other methods are single points at its structures, and r²SCAN alone lacks long-range dispersion. There is no zero-point or thermal term. Only the whole gas is followed. One that reacts with a film may be held more tightly, or pass through in another form, which these values leave out. r²SCAN+rVV10's medians, with zero-point energy, were compared with measurements by marks that were set beforehand. Plain, melt-quenched amorphous SiO₂ passes, against silica glass. For He, Ne, H₂, O₂, Ar and N₂ the barriers to diffusion are off by 0.11 eV (14%) on average, and the permeabilities, at 200 to 1,000 °C, by a factor of 5. With Kr too, the permeabilities' activation energies are off by 0.16 eV (19%). Ar's barriers are too high, and O₂'s and N₂'s too low. SiO₂ of ordinary density that was built by bond switching is too open: its permeabilities are about 30 times too high, and their activation energies just miss their mark of 25%. A looser set of four barriers to diffusion, whose real films may differ from these cells, is off by 44%, and misses its mark of 35%. He's in amorphous ZrSiO₄ is within 1%, and water's is too low by under 10% in SiO₂ and by about a quarter in porous SiCOH, but H₂'s in hydrogenated carbon is six times too high. Against membranes that probably have pores or defects, with no mark, the activation energies of He and H₂ in SiC:H are six to eight times too high, and in the most methylated SiCOH, He's is about 20% too high and CO₂'s a third of the measured one. So a deposited film may pass a gas far more easily than these cells do. No other member was checked."], "members": [{"member": "He", "note": "In 5 of 5 cells, r²SCAN+rVV10 gives 1.32, 0.96, 1.37, 1.22 and 0.82.", "r²SCAN+rVV10": 1.22, "rev-vdW-DF2": 1.32, "PBE0-D3(BJ)": 1.11, "r²SCAN": 1.27}, {"member": "Ne", "note": "In 5 of 5 cells, r²SCAN+rVV10 gives 2.05, 1.54, 2.04, 1.93 and 1.32.", "r²SCAN+rVV10": 1.93, "rev-vdW-DF2": 2.12, "PBE0-D3(BJ)": 2.06, "r²SCAN": 2.07}, {"member": "Ar", "note": "In 5 of 5 cells, r²SCAN+rVV10 gives 3.99, 3.75, 3.86, 3.06 and 2.97. Doubts: a cell's value may be too low; a lower path may have been missed.", "r²SCAN+rVV10": 3.75, "rev-vdW-DF2": 3.7, "PBE0-D3(BJ)": 3.84, "r²SCAN": 4.06}, {"member": "Kr", "note": "In 5 of 5 cells, r²SCAN+rVV10 gives 4.51, 4.77, 4.64, 3.96 and 3.79. Doubts: a lower path may have been missed; the film settled round the gas.", "r²SCAN+rVV10": 4.51, "rev-vdW-DF2": 4.52, "PBE0-D3(BJ)": 4.48, "r²SCAN": 4.89}, {"member": "H₂", "note": "In 5 of 5 cells, r²SCAN+rVV10 gives 1.43, 1.12, 1.42, 1.43 and 0.86. Doubts: a lower path may have been missed.", "r²SCAN+rVV10": 1.42, "rev-vdW-DF2": 1.45, "PBE0-D3(BJ)": 1.24, "r²SCAN": 1.52}, {"member": "H₂O", "note": "In 5 of 5 cells, r²SCAN+rVV10 gives 1.76, 1.22, 1.22, 0.92 and 0.88. Doubts: the gas sometimes reacted with the film in DFT; in DFT the gas reacts on its path; a lower path may have been missed; a relaxation failed; a cell's highest top wasn't reached; a cell's value may be too low.", "r²SCAN+rVV10": 1.22, "rev-vdW-DF2": 1.36, "PBE0-D3(BJ)": 1.14, "r²SCAN": 1.46}, {"member": "N₂", "note": "In 5 of 5 cells, r²SCAN+rVV10 gives 3.77, 3.22, 3.43, 2.68 and 2.49. Doubts: a lower path may have been missed.", "r²SCAN+rVV10": 3.22, "rev-vdW-DF2": 3.24, "PBE0-D3(BJ)": 3.33, "r²SCAN": 3.56}, {"member": "O₂", "note": "In 5 of 5 cells, r²SCAN+rVV10 gives 3.07, 2.69, 2.86, 2.35 and 1.94. Doubts: a lower path may have been missed; a relaxation failed; a cell's highest top wasn't reached; the gas is partly an ion; spin has passed to the film; a cell's value may be too low.", "r²SCAN+rVV10": 2.69, "rev-vdW-DF2": 2.69, "PBE0-D3(BJ)": 3.16, "r²SCAN": 3.01}], "agreement": {"margin": 0.05, "all methods but r²SCAN": {"on_each_member's_sign": {"agree": 8, "disagree": 0}, "on_each_pair's_order": {"agree": 27, "disagree": 0, "too_close_to_tell": 1}}, "all methods": {"on_each_member's_sign": {"agree": 8, "disagree": 0}, "on_each_pair's_order": {"agree": 27, "disagree": 0, "too_close_to_tell": 1}}, "rev-vdW-DF2 against r²SCAN+rVV10": {"on_each_member's_sign": {"agree": 8, "disagree": 0}, "on_each_pair's_order": {"agree": 27, "disagree": 0, "too_close_to_tell": 1}, "mean_difference": 0.055, "mean_absolute_difference_as_percent_of_the_mean_size": 2.7, "mean_absolute_difference_in_changes_between_members_as_percent_of_their_mean_size": 6.4}, "PBE0-D3(BJ) against r²SCAN+rVV10": {"on_each_member's_sign": {"agree": 8, "disagree": 0}, "on_each_pair's_order": {"agree": 27, "disagree": 0, "too_close_to_tell": 1}, "mean_difference": 0.05, "mean_absolute_difference_as_percent_of_the_mean_size": 6.0, "mean_absolute_difference_in_changes_between_members_as_percent_of_their_mean_size": 15.4}, "r²SCAN against r²SCAN+rVV10": {"on_each_member's_sign": {"agree": 8, "disagree": 0}, "on_each_pair's_order": {"agree": 27, "disagree": 0, "too_close_to_tell": 1}, "mean_difference": 0.235, "mean_absolute_difference_as_percent_of_the_mean_size": 9.4, "mean_absolute_difference_in_changes_between_members_as_percent_of_their_mean_size": 9.8}}}, {"quantity": "the barrier to diffusion, which is the highest energy on the lowest endless path minus the lowest site's, in eV", "methods_and_checks": ["Plane-wave PAW DFT in VASP 6.6.1, at Γ, as medians over up to five periodic amorphous cells of about 100 to 150 atoms, each with one whole, neutral molecule or atom of the gas. The cells were quenched by a learned potential, or built by bond switching with an assumed chemistry, and then relaxed by DFT. A learned potential proposed the sites and paths, with N₂ standing in for O₂ and NO, and r²SCAN+rVV10 converged those that decide. The other methods are single points at its structures, and r²SCAN alone lacks long-range dispersion. There is no zero-point or thermal term. Only the whole gas is followed. One that reacts with a film may be held more tightly, or pass through in another form, which these values leave out. r²SCAN+rVV10's medians, with zero-point energy, were compared with measurements by marks that were set beforehand. Plain, melt-quenched amorphous SiO₂ passes, against silica glass. For He, Ne, H₂, O₂, Ar and N₂ the barriers to diffusion are off by 0.11 eV (14%) on average, and the permeabilities, at 200 to 1,000 °C, by a factor of 5. With Kr too, the permeabilities' activation energies are off by 0.16 eV (19%). Ar's barriers are too high, and O₂'s and N₂'s too low. SiO₂ of ordinary density that was built by bond switching is too open: its permeabilities are about 30 times too high, and their activation energies just miss their mark of 25%. A looser set of four barriers to diffusion, whose real films may differ from these cells, is off by 44%, and misses its mark of 35%. He's in amorphous ZrSiO₄ is within 1%, and water's is too low by under 10% in SiO₂ and by about a quarter in porous SiCOH, but H₂'s in hydrogenated carbon is six times too high. Against membranes that probably have pores or defects, with no mark, the activation energies of He and H₂ in SiC:H are six to eight times too high, and in the most methylated SiCOH, He's is about 20% too high and CO₂'s a third of the measured one. So a deposited film may pass a gas far more easily than these cells do. No other member was checked."], "members": [{"member": "He", "note": "In 5 of 5 cells, r²SCAN+rVV10 gives 1.30, 0.92, 1.34, 1.18 and 0.77.", "r²SCAN+rVV10": 1.18, "rev-vdW-DF2": 1.25, "PBE0-D3(BJ)": 1.07, "r²SCAN": 1.17}, {"member": "Ne", "note": "In 5 of 5 cells, r²SCAN+rVV10 gives 2.12, 1.54, 2.03, 1.96 and 1.33.", "r²SCAN+rVV10": 1.96, "rev-vdW-DF2": 2.01, "PBE0-D3(BJ)": 1.95, "r²SCAN": 1.97}, {"member": "Ar", "note": "In 5 of 5 cells, r²SCAN+rVV10 gives 3.71, 3.17, 3.16, 2.61 and 2.54. Doubts: a cell's value may be too low; a lower path may have been missed.", "r²SCAN+rVV10": 3.16, "rev-vdW-DF2": 3.0, "PBE0-D3(BJ)": 3.13, "r²SCAN": 3.15}, {"member": "Kr", "note": "In 5 of 5 cells, r²SCAN+rVV10 gives 3.94, 3.91, 3.58, 3.13 and 3.05. Doubts: a lower path may have been missed; the film settled round the gas.", "r²SCAN+rVV10": 3.58, "rev-vdW-DF2": 3.51, "PBE0-D3(BJ)": 3.32, "r²SCAN": 3.54}, {"member": "H₂", "note": "In 5 of 5 cells, r²SCAN+rVV10 gives 1.52, 1.20, 1.64, 1.52 and 0.98. Doubts: a lower path may have been missed.", "r²SCAN+rVV10": 1.52, "rev-vdW-DF2": 1.56, "PBE0-D3(BJ)": 1.35, "r²SCAN": 1.49}, {"member": "H₂O", "note": "In 5 of 5 cells, r²SCAN+rVV10 gives 2.71, 2.33, 2.96, 2.16 and 2.30. Doubts: the gas sometimes reacted with the film in DFT; in DFT the gas reacts on its path; a lower path may have been missed; a relaxation failed; a cell's highest top wasn't reached; a cell's value may be too low.", "r²SCAN+rVV10": 2.33, "rev-vdW-DF2": 2.31, "PBE0-D3(BJ)": 2.36, "r²SCAN": 2.34}, {"member": "N₂", "note": "In 5 of 5 cells, r²SCAN+rVV10 gives 3.55, 2.74, 2.94, 2.41 and 2.24. Doubts: a lower path may have been missed.", "r²SCAN+rVV10": 2.74, "rev-vdW-DF2": 2.63, "PBE0-D3(BJ)": 2.79, "r²SCAN": 2.74}, {"member": "O₂", "note": "In 5 of 5 cells, r²SCAN+rVV10 gives 3.07, 2.49, 2.68, 2.22 and 1.97. Doubts: a lower path may have been missed; a relaxation failed; a cell's highest top wasn't reached; the gas is partly an ion; spin has passed to the film; a cell's value may be too low.", "r²SCAN+rVV10": 2.49, "rev-vdW-DF2": 2.33, "PBE0-D3(BJ)": 2.7, "r²SCAN": 2.49}], "agreement": {"margin": 0.05, "all methods but r²SCAN": {"on_each_member's_sign": {"agree": 8, "disagree": 0}, "on_each_pair's_order": {"agree": 27, "disagree": 0, "too_close_to_tell": 1}}, "all methods": {"on_each_member's_sign": {"agree": 8, "disagree": 0}, "on_each_pair's_order": {"agree": 27, "disagree": 0, "too_close_to_tell": 1}}, "rev-vdW-DF2 against r²SCAN+rVV10": {"on_each_member's_sign": {"agree": 8, "disagree": 0}, "on_each_pair's_order": {"agree": 27, "disagree": 0, "too_close_to_tell": 1}, "mean_difference": -0.045, "mean_absolute_difference_as_percent_of_the_mean_size": 3.6, "mean_absolute_difference_in_changes_between_members_as_percent_of_their_mean_size": 11.5}, "PBE0-D3(BJ) against r²SCAN+rVV10": {"on_each_member's_sign": {"agree": 8, "disagree": 0}, "on_each_pair's_order": {"agree": 28, "disagree": 0}, "mean_difference": -0.0363, "mean_absolute_difference_as_percent_of_the_mean_size": 4.6, "mean_absolute_difference_in_changes_between_members_as_percent_of_their_mean_size": 17.6}, "r²SCAN against r²SCAN+rVV10": {"on_each_member's_sign": {"agree": 8, "disagree": 0}, "on_each_pair's_order": {"agree": 28, "disagree": 0}, "mean_difference": -0.00875, "mean_absolute_difference_as_percent_of_the_mean_size": 0.6, "mean_absolute_difference_in_changes_between_members_as_percent_of_their_mean_size": 2.1}}}]}